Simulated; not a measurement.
{"material": "amorphous SiO₂/largely crystalline HfO₂ with an oxide layer of 50% Ca and 50% Ta", "family": "dipole layers between amorphous silica and largely crystalline hafnia", "design": {"dopant": "Ta", "codopant": "Ca", "share": 50}, "added_cations_1e14_per_cm2": {"Ca": 3.63, "Ta": 3.63}, "method": "Learned potentials made this structure. NEP89 quenched the two films, and PET-MAD relaxed them, and then, with every mass set to 25 u, melted the middle of the stack at 5000 K, held it at 3200 K for 4.5 ps, cooled it to 1400 K in 9 ps and then to 100 K, and relaxed it. r²SCAN at 500 eV (PAW, Γ point, dipole correction) then relaxed it for up to 12 steps, towards 0.12 eV/Å. Atoms tagged 0 stayed where the potentials put them, and those tagged 2 moved as one body. The undoped stacks' and crystalline oxides' values were calculated beforehand in the DFT code, with the same PAW files. A threshold shift is the vacuum step of a blank, which is the same stack with a layer of HfO₂, less this stack's.", "check_against_measurements": "This method missed its check: for six elements, differences between mean shifts were 0.32 V off, where 0.25 was allowed and predicting no change gives 0.44. That supports a large change's direction, and not its size. The other quantities are unchecked. No measured shift was compared for Ca.", "limits": "There is no silicon channel, gate metal or fixed charge, and the layer was put at the interface by hand. The potentials have no explicit long-range electrostatics. PET-MAD's energies favour large dipoles more than r²SCAN's do, so it probably exaggerates differences between layers. The slab's free faces can set its gap. The melt's height is fixed by an assumed volume for each oxide, which the added thickness mostly repeats.", "note": "This is one small glass. Its step scatters from glass to glass by 0.6 to 1.2 V, depending on the layer, so only the mean of many is a prediction. A state's shares are as the DFT code divides it among the atoms, and another division would give other shares.", "zero_of_the_shifts": "The blank only adds HfO₂ to HfO₂, which should shift nothing, yet its vacuum step lies 0.26 ± 0.05 V from that of the stack with no layer, for an unknown cause. So the zero of these shifts is unsure by about that much, and those from the blank were mostly more negative than the measured ones.", "threshold_shift_of_all_cells_V": {"mean": -0.554, "standard_error": 0.076, "cells": 128, "mean_from_the_stack_with_no_layer": -0.289}, "r2SCAN": {"vacuum_step_hafnia_less_silica_eV": -1.644, "slab_gap_eV": 3.696, "highest_filled_state_shares": {"O": 0.94, "Si": 0.0, "Hf": 0.04, "Ca": 0.02, "Ta": 0.0}, "lowest_empty_state_shares": {"O": 0.46, "Si": 0.0, "Hf": 0.54, "Ca": 0.0, "Ta": 0.0}, "threshold_shift_V": -0.031, "largest_force_left_eV_per_angstrom": 0.11, "dopants": {"Ca": {"effective_coordination_number": 4.68, "oxygen_bond_angstrom": 2.365, "share_of_its_oxygens_on_Si": 0.28, "share_of_its_oxygens_on_Hf": 0.61}, "Ta": {"effective_coordination_number": 4.6, "oxygen_bond_angstrom": 1.911, "share_of_its_oxygens_on_Si": 0.5, "share_of_its_oxygens_on_Hf": 0.22}}, "Si_O_Si_bridges": 42, "oxygens_on_one_Si": 12, "O_O_bonds": 0}, "structure_from_the_learned_potentials": {"cell_angstrom": [10.5, 10.5, 29.0], "elements": "O O O Si O O O Si Si Si O O O O Si O O O O O O O O O O Si Si O O O Si Si O Si O O Si O O O Si Si Si O Si O O Si O O O O O O O O Si O Si O O Si Si O Si O Si Si O Si O O O Hf O O Hf O O Hf O O O Hf O O Hf Hf Hf O O Hf Hf O O O Hf Hf O O O O O O O Hf O Hf Hf Hf O O O O O O O Hf O O Hf O O Hf O Hf O O O Hf Hf O Hf O O O O O O O O Hf Hf O O O Ca O O O Ca O O Ta O O O Ta O O Ta Ca Ta Ca O O", "tags": "1001110110101101100000101001101011100010000010100111001000101100001101112212211111121222211122112122221221111212122211112211211111112121122221211111111111111111111111", "positions_angstrom": [[9.641, 2.629, 15.722], [8.244, 7.063, 5.023], [1.873, 1.411, 6.842], [5.148, 6.033, 12.938], [1.081, 5.948, 12.065], [2.53, 6.197, 9.955], [1.326, 9.439, 7.111], [7.432, 6.28, 10.883], [9.562, 2.518, 9.443], [7.905, 9.722, 8.318], [7.776, 2.223, 13.835], [9.821, 8.393, 6.301], [6.104, 5.741, 11.661], [1.873, 2.507, 12.454], [4.308, 3.884, 6.231], [3.246, 0.237, 11.809], [6.042, 3.285, 9.449], [9.495, 9.501, 8.648], [7.973, 9.884, 5.108], [5.726, 4.216, 5.508], [7.394, 2.097, 5.375], [3.8, 10.243, 7.336], [9.84, 3.51, 12.585], [7.485, 3.846, 7.424], [7.471, 5.832, 9.317], [7.238, 3.66, 5.812], [0.405, 1.994, 6.591], [0.116, 2.042, 10.594], [7.352, 3.534, 11.7], [1.698, 5.361, 7.578], [6.405, 9.197, 10.934], [2.68, 9.256, 7.959], [3.735, 3.527, 10.593], [3.287, 9.384, 10.933], [8.151, 1.845, 9.94], [7.784, 0.582, 7.437], [1.443, 4.853, 6.048], [3.001, 4.612, 5.537], [5.315, 5.17, 14.279], [8.394, 4.509, 5.033], [8.338, 4.94, 8.282], [3.43, 1.327, 7.232], [1.965, 6.646, 8.517], [0.536, 7.417, 8.574], [6.182, 8.914, 13.844], [4.382, 4.26, 7.835], [9.346, 4.123, 9.288], [0.031, 8.687, 7.704], [7.431, 8.528, 7.28], [2.495, 9.63, 9.534], [5.598, 1.577, 11.26], [4.826, 8.96, 10.663], [0.649, 3.451, 5.955], [0.347, 5.81, 5.244], [5.007, 0.442, 17.61], [4.195, 2.248, 6.144], [9.213, 5.822, 5.559], [9.158, 5.789, 7.186], [6.794, 2.464, 10.608], [9.852, 1.128, 5.711], [6.603, 9.743, 12.486], [0.315, 2.226, 12.2], [8.248, 0.815, 5.884], [3.086, 7.684, 7.898], [8.273, 8.459, 5.864], [10.147, 2.132, 7.987], [2.463, 6.551, 11.531], [4.466, 3.315, 9.149], [3.798, 1.894, 8.704], [8.232, 3.545, 13.034], [2.548, 8.168, 11.731], [6.995, 9.973, 9.631], [9.232, 1.101, 21.701], [5.308, 9.937, 22.402], [3.165, 7.463, 15.843], [4.035, 2.795, 23.6], [5.508, 6.258, 22.089], [7.826, 0.183, 18.28], [9.582, 7.97, 21.256], [1.067, 4.126, 19.164], [6.144, 8.19, 17.179], [1.346, 4.802, 17.165], [9.663, 10.01, 15.797], [2.928, 7.82, 23.346], [5.124, 9.761, 14.769], [1.14, 4.471, 21.907], [5.402, 2.725, 22.059], [7.862, 1.058, 23.238], [0.47, 6.467, 21.889], [0.621, 1.466, 17.64], [2.711, 3.022, 18.932], [6.118, 0.858, 19.236], [2.688, 4.474, 23.209], [3.489, 9.775, 23.795], [9.008, 3.996, 21.438], [7.256, 7.067, 20.984], [0.069, 2.669, 22.166], [3.276, 8.938, 19.952], [6.107, 8.206, 22.891], [6.956, 6.045, 23.587], [3.894, 4.378, 21.564], [6.422, 4.443, 21.682], [7.14, 5.476, 18.501], [8.822, 9.579, 23.2], [1.233, 8.415, 22.437], [10.266, 7.795, 19.087], [2.452, 5.553, 19.47], [4.24, 9.068, 16.495], [8.345, 4.3, 19.537], [8.083, 7.679, 22.761], [10.16, 9.971, 19.63], [9.23, 2.728, 23.719], [8.421, 8.059, 18.29], [1.557, 2.804, 23.772], [1.658, 6.229, 23.65], [1.212, 0.812, 22.231], [5.469, 9.586, 20.178], [6.525, 7.261, 19.061], [7.416, 0.594, 15.665], [0.244, 2.502, 20.131], [10.319, 9.908, 21.638], [3.961, 7.848, 21.688], [7.856, 2.399, 19.334], [4.211, 4.396, 19.366], [6.245, 0.115, 23.977], [9.633, 1.286, 18.886], [9.713, 3.805, 18.144], [2.597, 10.135, 16.375], [2.737, 0.119, 19.29], [2.662, 6.485, 17.558], [2.624, 1.303, 17.617], [1.528, 7.973, 20.083], [7.994, 4.371, 23.085], [5.081, 6.203, 19.993], [6.525, 0.996, 21.673], [10.207, 5.807, 19.847], [5.288, 2.658, 19.839], [6.755, 2.81, 23.568], [9.386, 6.104, 23.097], [3.911, 0.998, 21.724], [4.113, 6.086, 23.608], [7.85, 9.34, 16.696], [2.787, 1.194, 23.37], [0.823, 7.538, 17.447], [9.026, 5.785, 16.364], [10.216, 1.072, 13.242], [6.947, 6.126, 15.538], [10.167, 7.452, 13.973], [8.822, 6.038, 11.677], [0.623, 4.874, 14.6], [1.022, 8.645, 15.461], [5.404, 7.585, 13.357], [4.343, 2.6, 13.516], [10.192, 4.453, 16.209], [3.808, 8.036, 18.309], [3.463, 2.43, 16.213], [7.382, 8.422, 14.833], [10.054, 5.878, 13.161], [4.179, 5.157, 17.483], [3.602, 5.846, 12.444], [3.754, 2.087, 11.898], [3.254, 4.187, 14.902], [9.077, 1.115, 14.845], [5.332, 1.542, 15.288], [7.28, 7.868, 10.873], [8.326, 4.88, 13.961]]}, "structure_after_r2SCAN": {"cell_angstrom": [10.5, 10.5, 29.0], "elements": "O O O Si O O O Si Si Si O O O O Si O O O O O O O O O O Si Si O O O Si Si O Si O O Si O O O Si Si Si O Si O O Si O O O O O O O O Si O Si O O Si Si O Si O Si Si O Si O O O Hf O O Hf O O Hf O O O Hf O O Hf Hf Hf O O Hf Hf O O O Hf Hf O O O O O O O Hf O Hf Hf Hf O O O O O O O Hf O O Hf O O Hf O Hf O O O Hf Hf O Hf O O O O O O O O Hf Hf O O O Ca O O O Ca O O Ta O O O Ta O O Ta Ca Ta Ca O O", "tags": "1001110110101101100000101001101011100010000010100111001000101100001101112212211111121222211122112122221221111212122211112211211111112121122221211111111111111111111111", "positions_angstrom": [[9.68, 2.714, 15.644], [8.244, 7.063, 5.023], [1.873, 1.411, 6.842], [5.162, 6.092, 12.893], [1.056, 5.95, 11.945], [2.581, 6.202, 9.935], [1.326, 9.439, 7.111], [7.396, 6.31, 10.826], [9.58, 2.533, 9.437], [7.905, 9.722, 8.318], [7.809, 2.27, 13.783], [9.821, 8.393, 6.301], [6.058, 5.778, 11.585], [1.898, 2.595, 12.425], [4.308, 3.884, 6.231], [3.212, 0.257, 11.81], [6.068, 3.246, 9.404], [9.495, 9.501, 8.648], [7.973, 9.884, 5.108], [5.726, 4.216, 5.508], [7.394, 2.097, 5.375], [3.8, 10.243, 7.336], [9.84, 3.547, 12.489], [7.485, 3.846, 7.424], [7.439, 5.819, 9.282], [7.238, 3.66, 5.812], [0.405, 1.994, 6.591], [0.183, 2.066, 10.541], [7.316, 3.578, 11.672], [1.698, 5.361, 7.578], [6.395, 9.231, 10.875], [2.68, 9.256, 7.959], [3.774, 3.56, 10.57], [3.269, 9.41, 10.928], [8.19, 1.855, 9.978], [7.784, 0.582, 7.437], [1.443, 4.853, 6.048], [3.001, 4.612, 5.537], [5.386, 5.231, 14.223], [8.394, 4.509, 5.033], [8.338, 4.94, 8.282], [3.43, 1.327, 7.232], [1.965, 6.646, 8.517], [0.536, 7.417, 8.574], [6.28, 8.938, 13.75], [4.382, 4.26, 7.835], [9.347, 4.134, 9.289], [0.031, 8.687, 7.704], [7.431, 8.528, 7.28], [2.477, 9.642, 9.529], [5.604, 1.567, 11.229], [4.81, 9.01, 10.647], [0.649, 3.451, 5.955], [0.347, 5.81, 5.244], [5.173, 0.551, 17.473], [4.195, 2.248, 6.144], [9.213, 5.822, 5.559], [9.158, 5.789, 7.186], [6.805, 2.464, 10.596], [9.852, 1.128, 5.711], [6.703, 9.764, 12.401], [0.352, 2.289, 12.137], [8.248, 0.815, 5.884], [3.086, 7.684, 7.898], [8.273, 8.459, 5.864], [10.147, 2.132, 7.987], [2.466, 6.564, 11.504], [4.492, 3.308, 9.131], [3.798, 1.894, 8.704], [8.246, 3.598, 12.971], [2.544, 8.18, 11.716], [6.972, 10.03, 9.593], [9.45, 1.233, 21.525], [5.526, 10.07, 22.226], [3.316, 7.602, 15.679], [4.252, 2.927, 23.423], [5.725, 6.39, 21.913], [8.008, 0.288, 18.122], [9.794, 8.107, 21.09], [1.256, 4.246, 18.991], [6.286, 8.283, 17.056], [1.5, 4.911, 16.975], [9.806, 10.09, 15.684], [3.146, 7.953, 23.17], [5.256, 9.84, 14.651], [1.358, 4.603, 21.73], [5.619, 2.857, 21.883], [8.079, 1.19, 23.061], [0.688, 6.599, 21.713], [0.805, 1.625, 17.477], [2.905, 3.154, 18.776], [6.323, 0.978, 19.069], [2.906, 4.606, 23.032], [3.706, 9.908, 23.618], [9.222, 4.119, 21.265], [7.476, 7.174, 20.811], [0.287, 2.801, 21.99], [3.457, 9.042, 19.799], [6.325, 8.339, 22.715], [7.174, 6.178, 23.41], [4.112, 4.51, 21.387], [6.64, 4.576, 21.506], [7.288, 5.59, 18.32], [9.04, 9.711, 23.023], [1.451, 8.548, 22.26], [10.451, 7.928, 18.921], [2.643, 5.675, 19.28], [4.376, 9.201, 16.378], [8.503, 4.443, 19.394], [8.301, 7.812, 22.584], [10.36, 10.099, 19.453], [9.448, 2.86, 23.543], [8.591, 8.165, 18.161], [1.775, 2.936, 23.595], [1.876, 6.362, 23.474], [1.43, 0.944, 22.055], [5.684, 9.685, 20.0], [6.709, 7.399, 18.922], [7.523, 0.599, 15.547], [0.45, 2.618, 19.96], [10.537, 10.04, 21.462], [4.179, 7.98, 21.512], [8.047, 2.534, 19.177], [4.404, 4.528, 19.18], [6.463, 0.247, 23.801], [9.811, 1.419, 18.721], [9.876, 3.924, 18.016], [2.74, 10.263, 16.238], [2.916, 0.23, 19.157], [2.818, 6.6, 17.368], [2.807, 1.418, 17.487], [1.717, 8.061, 19.926], [8.212, 4.504, 22.908], [5.264, 6.339, 19.835], [6.743, 1.129, 21.496], [10.388, 5.938, 19.673], [5.497, 2.8, 19.656], [6.973, 2.943, 23.391], [9.604, 6.236, 22.92], [4.129, 1.131, 21.547], [4.331, 6.218, 23.432], [8.014, 9.384, 16.546], [3.005, 1.326, 23.194], [0.982, 7.663, 17.271], [9.142, 5.886, 16.233], [10.278, 1.11, 13.148], [6.945, 6.138, 15.598], [10.263, 7.528, 13.866], [8.774, 6.095, 11.642], [0.679, 4.922, 14.455], [1.189, 8.773, 15.265], [5.434, 7.649, 13.268], [4.392, 2.667, 13.431], [10.289, 4.543, 16.087], [3.942, 8.145, 18.152], [3.676, 2.529, 16.107], [7.483, 8.423, 14.717], [10.062, 5.952, 13.085], [4.372, 5.299, 17.294], [3.589, 5.888, 12.465], [3.761, 2.108, 11.852], [3.334, 4.248, 14.804], [9.168, 1.188, 14.75], [5.513, 1.637, 15.121], [7.237, 7.891, 10.742], [8.36, 4.917, 13.917]]}, "run_times": ["melt and quench of 2 cells with the learned potential PET-MAD, 64 runs (166 atoms): 2,098 to 5,606 s each on 4 vCPUs (AMD EPYC, Intel Xeon).", "r²SCAN relaxation, 128 runs (166 atoms): 123 to 838 s each on 16 vCPUs (AMD EPYC, Intel Xeon).", "HSE06 single point, 4 runs (166 atoms): 647 to 908 s each on 16 vCPUs (AMD EPYC, Intel Xeon)."]}